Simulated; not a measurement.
{"material": "amorphous B₀.₅Ba₀.₅O₀.₉₁N₀.₂₃ on GaN", "family": "amorphous insulators on GaN and silicon carbide", "design": {"channel": "GaN", "host": "Ba", "guest": "B", "share": 0.5, "nitrogen": 0.2}, "what": "one cell of amorphous B₀.₅Ba₀.₅O₀.₉₁N₀.₂₃", "formula": "Ba26B26N12O47", "method": "Quenched from the melt with the learned potential PET-MAD, which also gave the vibrations, and relaxed with its cell in r²SCAN (our DFT code). The gap with vibrations is from one snapshot, so its difference from the gap at rest is noisy. A gap is at Γ. It passes over one filled level for every 20 anions, and up to as many empty ones that are spread over fewer than ten atoms. The optical permittivity is from r²SCAN in VASP.", "check_against_measurements": {"summary": "Barriers for holes were compared with 18 photoemission values from three groups, mostly of simple oxides on GaN. A change of insulator within one group's values was 0.63 eV off, against 1.03 eV for predicting no change, but among the metal oxides alone it was hardly better than predicting no change. Barriers for electrons failed the same check (1.6 eV off, no better than no change), and oxynitrides, the interface's own dipole and the other properties are unchecked.", "properties": {"barrier for holes": {"bar": "missed, with an error in a change of 0.63 eV, where 0.5 was allowed and predicting no change gives 1.03", "least_change_taken_as_resolved": "0.65 eV"}}, "failed": {"barrier for electrons": "an error in a change of 1.63 eV, against a bar of 0.50 and 1.60 for predicting no change"}}, "known_limit": "Against 12 measured cases on GaN and SiC, ten of this method's conduction edges were within about 0.8 eV, as often high as low. MgO's was about 3 eV too low, and that of an oxide of Al and Ti 1.5 eV too high. So a change in the barrier for electrons between insulators was no better than predicting none.", "caveats": ["By our own rule, a cell is partly crystallised if its cations' strongest Bragg peak is over half a perfect crystal's. Glassy ones have 0.15 to 0.4 of it, and some lie between.", "The hybrid's gaps of these glasses can miss those of real films by about 2 eV either way. Silica's is 9.9 eV against a measured 8.9 (Afanas'ev and Stesmans, 2000), and MgO's barriers on GaN are 2.3 eV for holes and 0.1 for electrons, against a measured 1.2 and 2.8 (Supardan and colleagues, 2019)."], "quench_ps": 14.4, "partly_crystallised": false, "density_g_cm3": 4.021, "optical_permittivity_zz": 2.877, "gap_ev": {"r2scan": 3.457, "hse06": 4.351, "dielectric_dependent_pbe0": 5.86, "dielectric_dependent_pbe0_with_vibrations": 5.749}, "cations": {"B": {"anions_around": 2.577, "median_bond_angstrom": 1.359}, "Ba": {"anions_around": 6.5, "median_bond_angstrom": 2.766}}, "largest_force_left_ev_angstrom": 0.024, "structure_from_learned_potential": {"lattice_angstrom": [[12.715, 0.0, 0.0], [0.0, 12.715, 0.0], [0.0, 0.0, 12.715]], "sites_fractional": [["O", 0.5858, 0.3878, 0.503], ["O", 0.5942, 0.0769, 0.9181], ["O", 0.8415, 0.1722, 0.0485], ["B", 0.2437, 0.6379, 0.4782], ["O", 0.8073, 0.4693, 0.3679], ["Ba", 0.3889, 0.1275, 0.9513], ["B", 0.8251, 0.3694, 0.394], ["O", 0.8215, 0.7297, 0.7345], ["Ba", 0.8755, 0.1836, 0.5398], ["Ba", 0.0009, 0.6736, 0.6549], ["Ba", 0.0646, 0.8852, 0.4158], ["O", 0.5015, 0.3652, 0.7404], ["N", 0.8892, 0.0131, 0.7698], ["N", 0.3103, 0.0854, 0.756], ["O", 0.2882, 0.1817, 0.4029], ["Ba", 0.4834, 0.5217, 0.0369], ["B", 0.0386, 0.448, 0.1583], ["Ba", 0.2586, 0.6571, 0.2406], ["O", 0.0615, 0.0945, 0.9467], ["Ba", 0.5661, 0.0982, 0.689], ["O", 0.8103, 0.5798, 0.6203], ["B", 0.2343, 0.858, 0.047], ["B", 0.737, 0.57, 0.1212], ["B", 0.6623, 0.3144, 0.5087], ["O", 0.4219, 0.7479, 0.3535], ["O", 0.4755, 0.3194, 0.9236], ["O", 0.2028, 0.2177, 0.953], ["Ba", 0.9623, 0.6613, 0.0777], ["B", 0.4343, 0.8522, 0.8043], ["Ba", 0.7999, 0.9037, 0.6062], ["N", 0.1604, 0.4566, 0.8525], ["O", 0.5802, 0.6529, 0.3836], ["B", 0.3403, 0.0974, 0.6578], ["O", 0.9202, 0.3197, 0.3977], ["N", 0.3783, 0.1198, 0.5614], ["O", 0.902, 0.3504, 0.7061], ["Ba", 0.3988, 0.4504, 0.5782], ["N", 0.2955, 0.6748, 0.5783], ["B", 0.3148, 0.1997, 0.5089], ["N", 0.7723, 0.6583, 0.1617], ["O", 0.1379, 0.1455, 0.1135], ["B", 0.7087, 0.4723, 0.9595], ["N", 0.0803, 0.534, 0.1965], ["O", 0.9275, 0.7823, 0.5091], ["O", 0.7356, 0.8975, 0.3156], ["Ba", 0.5847, 0.0729, 0.3761], ["B", 0.3907, 0.8473, 0.3106], ["B", 0.4457, 0.3611, 0.8303], ["B", 0.1812, 0.1904, 0.3669], ["O", 0.0341, 0.1364, 0.6957], ["O", 0.4791, 0.6234, 0.226], ["O", 0.3393, 0.4053, 0.8192], ["Ba", 0.6201, 0.8055, 0.1666], ["O", 0.6229, 0.985, 0.5443], ["B", 0.0859, 0.5243, 0.8733], ["B", 0.1342, 0.1497, 0.0055], ["O", 0.1249, 0.0994, 0.3658], ["O", 0.4657, 0.922, 0.296], ["Ba", 0.6035, 0.4445, 0.3021], ["Ba", 0.1866, 0.2683, 0.7413], ["O", 0.3009, 0.7689, 0.0373], ["O", 0.0104, 0.5874, 0.8891], ["Ba", 0.8831, 0.9998, 0.9842], ["Ba", 0.6942, 0.429, 0.72], ["B", 0.3842, 0.7713, 0.9664], ["B", 0.0641, 0.8893, 0.1406], ["Ba", 0.9403, 0.292, 0.9349], ["O", 0.4087, 0.1889, 0.1494], ["N", 0.703, 0.4792, 0.076], ["O", 0.0344, 0.4627, 0.6111], ["O", 0.7571, 0.3857, 0.9156], ["Ba", 0.245, 0.3305, 0.13], ["O", 0.5702, 0.2399, 0.2348], ["B", 0.474, 0.266, 0.1914], ["Ba", 0.6615, 0.2474, 0.043], ["O", 0.6833, 0.7199, 0.6098], ["O", 0.736, 0.3021, 0.4224], ["Ba", 0.5169, 0.8084, 0.5426], ["O", 0.1593, 0.6899, 0.4355], ["O", 0.2692, 0.9541, 0.0229], ["O", 0.4459, 0.3708, 0.1827], ["Ba", 0.9726, 0.1732, 0.239], ["Ba", 0.6539, 0.7468, 0.854], ["O", 0.0045, 0.3621, 0.1177], ["N", 0.8668, 0.027, 0.4049], ["B", 0.8043, 0.9597, 0.3579], ["N", 0.5119, 0.8755, 0.7447], ["B", 0.497, 0.6703, 0.3205], ["O", 0.6813, 0.2483, 0.5913], ["O", 0.9947, 0.93, 0.1982], ["O", 0.2954, 0.4779, 0.9899], ["O", 0.4771, 0.7285, 0.9809], ["O", 0.6566, 0.5444, 0.898], ["B", 0.2676, 0.4489, 0.8932], ["B", 0.7708, 0.6739, 0.6555], ["Ba", 0.2835, 0.0445, 0.2249], ["B", 0.9627, 0.0759, 0.7362], ["O", 0.357, 0.8253, 0.8696], ["B", 0.6345, 0.9905, 0.9546], ["O", 0.1494, 0.281, 0.3202], ["Ba", 0.165, 0.9621, 0.8246], ["O", 0.28, 0.5473, 0.4315], ["O", 0.2867, 0.8561, 0.2889], ["Ba", 0.7856, 0.6623, 0.4143], ["Ba", 0.0886, 0.4521, 0.4042], ["B", 0.9646, 0.4108, 0.6585], ["O", 0.1792, 0.815, 0.6696], ["N", 0.1277, 0.8324, 0.0821], ["B", 0.2398, 0.7484, 0.626], ["N", 0.6807, 0.9077, 0.9937], ["O", 0.2789, 0.289, 0.5567]]}, "structure_after_r2scan": {"lattice_angstrom": [[12.563, -0.151, -0.419], [-0.151, 12.903, 0.206], [-0.419, 0.206, 12.174]], "sites_fractional": [["O", 0.5699, 0.4083, 0.5191], ["O", 0.593, 0.0736, 0.9562], ["O", 0.8428, 0.1705, 0.0597], ["B", 0.2211, 0.6177, 0.4669], ["O", 0.8182, 0.4766, 0.3899], ["Ba", 0.3929, 0.1415, 0.9547], ["B", 0.8158, 0.3741, 0.4102], ["O", 0.8604, 0.7434, 0.7579], ["Ba", 0.8261, 0.1655, 0.536], ["Ba", 0.0269, 0.6615, 0.6481], ["Ba", 0.0653, 0.8842, 0.399], ["O", 0.4904, 0.4621, 0.7855], ["N", 0.8377, 0.0778, 0.7809], ["N", 0.3098, 0.0843, 0.758], ["O", 0.3007, 0.1901, 0.4015], ["Ba", 0.495, 0.5291, 0.0221], ["B", 0.0333, 0.4534, 0.1227], ["Ba", 0.2397, 0.6603, 0.2229], ["O", 0.0708, 0.1025, 0.903], ["Ba", 0.6046, 0.0948, 0.7192], ["O", 0.8267, 0.5954, 0.6411], ["B", 0.2543, 0.8585, 0.0328], ["B", 0.7345, 0.5691, 0.14], ["B", 0.6454, 0.335, 0.5312], ["O", 0.4042, 0.7485, 0.3519], ["O", 0.5048, 0.3108, 0.9066], ["O", 0.2075, 0.1926, 0.0089], ["Ba", 0.9217, 0.6568, 0.0234], ["B", 0.445, 0.8604, 0.7873], ["Ba", 0.8313, 0.9087, 0.6097], ["N", 0.154, 0.4138, 0.8465], ["O", 0.5744, 0.6707, 0.3841], ["B", 0.3565, 0.1062, 0.6667], ["O", 0.8973, 0.3085, 0.3994], ["N", 0.4017, 0.1361, 0.5722], ["O", 0.9135, 0.3332, 0.6878], ["Ba", 0.3748, 0.4525, 0.5866], ["N", 0.2764, 0.649, 0.5743], ["B", 0.3217, 0.2036, 0.5155], ["N", 0.7534, 0.6607, 0.1801], ["O", 0.0804, 0.0856, 0.1005], ["B", 0.7377, 0.4793, 0.9757], ["N", 0.0577, 0.547, 0.1556], ["O", 0.9396, 0.7875, 0.5145], ["O", 0.723, 0.8777, 0.3539], ["Ba", 0.5235, 0.11, 0.3945], ["B", 0.3675, 0.85, 0.3198], ["B", 0.4504, 0.3768, 0.8373], ["B", 0.1874, 0.1932, 0.3664], ["O", 0.0122, 0.0628, 0.6814], ["O", 0.4596, 0.6252, 0.2265], ["O", 0.3337, 0.3593, 0.8174], ["Ba", 0.6112, 0.8068, 0.1738], ["O", 0.6575, 0.0246, 0.5425], ["B", 0.0903, 0.4911, 0.8622], ["B", 0.1202, 0.1258, 0.0051], ["O", 0.1359, 0.0995, 0.3656], ["O", 0.4406, 0.9296, 0.3221], ["Ba", 0.5983, 0.464, 0.3124], ["Ba", 0.1598, 0.2338, 0.7327], ["O", 0.3298, 0.7778, 0.0361], ["O", 0.0226, 0.5612, 0.8671], ["Ba", 0.8969, 0.0043, 0.0014], ["Ba", 0.6935, 0.4576, 0.7288], ["B", 0.405, 0.7777, 0.9589], ["B", 0.0716, 0.8421, 0.1096], ["Ba", 0.9301, 0.278, 0.9172], ["O", 0.4087, 0.1973, 0.1723], ["N", 0.7163, 0.4747, 0.0936], ["O", 0.0346, 0.4599, 0.593], ["O", 0.764, 0.3905, 0.9255], ["Ba", 0.248, 0.3426, 0.139], ["O", 0.5761, 0.2582, 0.2548], ["B", 0.4786, 0.2778, 0.2005], ["Ba", 0.6693, 0.2558, 0.0611], ["O", 0.7078, 0.7381, 0.6306], ["O", 0.7184, 0.3244, 0.4457], ["Ba", 0.5522, 0.8382, 0.5174], ["O", 0.1311, 0.6662, 0.424], ["O", 0.285, 0.9564, 0.0142], ["O", 0.4532, 0.3797, 0.1726], ["Ba", 0.9625, 0.177, 0.2472], ["Ba", 0.6674, 0.7621, 0.8509], ["O", 0.017, 0.3576, 0.0995], ["N", 0.8741, 0.0186, 0.3817], ["B", 0.7967, 0.9505, 0.3624], ["N", 0.5231, 0.8849, 0.7287], ["B", 0.4818, 0.6768, 0.3211], ["O", 0.6632, 0.2714, 0.6206], ["O", 0.9918, 0.8449, 0.1673], ["O", 0.308, 0.4653, 0.9711], ["O", 0.4982, 0.7326, 0.974], ["O", 0.7268, 0.5717, 0.9157], ["B", 0.2675, 0.4171, 0.8817], ["B", 0.7993, 0.6897, 0.6776], ["Ba", 0.2653, 0.0478, 0.2097], ["B", 0.9322, 0.0735, 0.7428], ["O", 0.3713, 0.8295, 0.8562], ["B", 0.6448, 0.9897, 0.9802], ["O", 0.147, 0.282, 0.3199], ["Ba", 0.1699, 0.9469, 0.8083], ["O", 0.2592, 0.5349, 0.4148], ["O", 0.2615, 0.8571, 0.2907], ["Ba", 0.7924, 0.6719, 0.4181], ["Ba", 0.0529, 0.4555, 0.3744], ["B", 0.9699, 0.4, 0.6393], ["O", 0.2042, 0.8188, 0.644], ["N", 0.1451, 0.8225, 0.0424], ["B", 0.2473, 0.739, 0.6096], ["N", 0.6993, 0.9059, 0.0043], ["O", 0.267, 0.2758, 0.5657]]}, "run_times": ["r²SCAN and HSE06 on the channel's crystal in our DFT code (4 atoms): 11 s on 16 vCPUs (Intel Xeon).", "melt, quench and vibrations of the glass with PET-MAD, 6 runs (111 atoms): 1,633 to 2,477 s each on 4 vCPUs (AMD EPYC).", "r²SCAN relaxation of the glass in our DFT code, 6 runs (111 atoms): 252 to 804 s each on 16 vCPUs (AMD EPYC, Intel Xeon).", "levels of the glass in our DFT code, once with HSE06 and twice with dielectric-dependent PBE0, 6 runs (111 atoms): 382 to 798 s each on 16 vCPUs (Intel Xeon).", "melt and quench of the insulator on the channel with PET-MAD, 10 runs (296 atoms): 1,240 to 1,896 s each on 16 vCPUs (AMD EPYC).", "r²SCAN relaxation of the stack in our DFT code, 10 runs (386 atoms): 571 to 1,729 s each on 16 vCPUs (AMD EPYC, Intel Xeon)."]}